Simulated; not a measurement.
{"formula": "ScFeAl", "space_group": "Amm2", "property": "orbital make-up of the electronic states", "method": {"name": "r²SCAN, with Löwdin's projections of the states", "program": "our DFT code", "known_error": "In our tests on 61 crystals, our DFT code and VASP agreed within 0.05 eV on a centre and 1 point on a share nine times in ten, but another choice of orbitals often changes a share by 10 to 60% of itself, and typically moves a centre by 0.1 eV, or by 0.3 for an early metal's d and 0.7 for a metal's p."}, "notes": ["Our DFT code projects the states on free atoms' orbitals, made orthogonal by Löwdin's method, and our own script averages over energy, so counts and shares are approximate.", "A shell's centre is the mean energy of the middle 80% of its filled states, over all its element's atoms, and its marks are the means around their 10% and 90% points. Its count includes its share of the bonds, so a formally empty shell has one too.", "Energies are from the Fermi level, and states are counted down to −12 eV, or −17 for Sc 3d and Al 3p. A shell may have gaps between its marks, so its centre is a mean and needn't be a level. Weight in a distant band can pull a mark far out, and the centre too.", "Densities of states are of both spins, and are converged to about 5%, except beside narrow peaks and in dips. Those at the Fermi level are averaged over about 0.1 eV, so beside a steep edge they take in its tail.", "The rest of the states lies in shells that aren't named, such as most elements' outer s, or in no orbital, as between the atoms. Most metals' empty p shells aren't projected on, so their neighbours' counts and shares take in part of that weight.", "The d shell of Sc is wide enough to take in part of the neighbours' states, so its weight in the filled states and at the Fermi level can be too high.", "The remaining notes are on the crystal's structure and ground state.", "r²SCAN puts the magnetic metals Cr, Fe and Co too low in energy beside many of their compounds, so one that has been made can seem unstable, most of all where that element is among its competing phases.", "r²SCAN can give a metal moments that are too large, or that the real one lacks, and can choose the wrong order."], "values": {"filled_shells": {"Sc 3d": {"electrons_per_atom": 1.9, "centre_eV": -1.58, "lower_mark_eV": -4.3, "upper_mark_eV": -0.3}, "Fe 3d": {"electrons_per_atom": 6.8, "centre_eV": -2.24, "lower_mark_eV": -3.7, "upper_mark_eV": -0.6}, "Al 3p": {"electrons_per_atom": 2.6, "centre_eV": -2.93, "lower_mark_eV": -6.4, "upper_mark_eV": -0.7}}, "states_at_the_fermi_level_per_eV_per_atom": 0.4, "mean_states_per_eV_per_atom_in_ranges_from_the_fermi_level": {"−1.5 to 0 eV": 0.95, "−0.3 to 0 eV": 0.67, "0 to 0.3 eV": 0.55, "0 to 1.5 eV": 0.75}, "shares_at_the_fermi_level_percent": {"Sc 3d": 37, "Fe 3d": 34, "Al 3p": 18, "the rest": 11}, "states_at_the_fermi_level_per_eV_per_atom_of_its_element": {"Sc 3d": 0.44, "Fe 3d": 0.41, "Al 3p": 0.21}}, "structure": {"cell": {"a": 8.438, "b": 5.202, "c": 8.866}, "sites": [["Sc", "4c", 0.176, 0, 0], ["Sc", "4c", 0.303, 0, 0.3369], ["Fe", "2a", 0, 0, 0.4978], ["Fe", "2b", 0.5, 0, 0.8374], ["Fe", "4d", 0, 0.2341, 0.2552], ["Al", "4c", 0.239, 0, 0.6767], ["Al", "4e", 0.5, 0.2463, 0.0823]], "relaxed_in": "r²SCAN", "starting_structure": "a calculated one from the Materials Project"}, "ground_state": {"method": "r²SCAN", "program": "our DFT code", "energy_above_hull_meV_per_atom": 1, "magnetic_order": "ferromagnetic"}, "notes_on_the_results": {"notes": ["Within 1.5 eV of the Fermi level the density of states, per eV and atom and averaged over about 0.1 eV, is highest (1.39) at −0.65 eV. It stays above half of that from −1.78 to −0.18 eV, which reaches beyond those 1.5 eV. Within 1.5 eV of the Fermi level it is lowest (0.40) at the Fermi level."]}, "run_times": {"this_property": ["Our DFT code, r²SCAN single point with density of states (12 atoms, 320 k-points, 1,800-point k-mesh for the density of states, spin-polarised): 2.2 min on 16 vCPUs (AMD EPYC)."]}}